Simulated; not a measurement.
{"formula": "Ag2(NO3)Br", "space_group": "Pnma", "property": "point defect", "of": {"defect": "S on O's site", "site": ["O", "8d", 0.0719, 0.0363, 0.6178]}, "method": {"name": "r²SCAN supercell at one k-point, searched from several starting structures in PBEsol, corrected for its size, and set against HSE06's band edges", "program": "VASP 6.6.1, with our DFT code for the band edges and the permittivity, and pydefect 0.10.1 for the correction"}, "notes": ["Charges from +2 to −2 were calculated, in a supercell of 112 atoms whose images lie 12.2 Å apart. There, at one mean-value k-point, away from Γ, VASP relaxed 17 defect structures with PBEsol, and then, with r²SCAN, the best at each charge that the defect held. A relaxation stops, often at its first step in the second functional, once it is predicted to gain under 4 meV more in the first or 8 meV in the second, and that gain is counted. One that runs out of steps may have up to 50 meV left. The size correction (after Kumagai and Oba) uses a static permittivity taken as 9.4 to 9.7 by axis. In our DFT code's perturbation theory with r²SCAN a polar vibration is imaginary, at 61i cm⁻¹, so the crystal has no static permittivity of its own, and that vibration is taken as real and very soft. Of two sites it is on the one that is lowest at a charge of 0, by 0.18 eV in PBEsol. Its other charges were started only there, and on another site its levels may differ.", "An electron that might trap itself beside it wasn't sought. Only the nearest neighbours are listed, so longer bonds may be left out. HSE06 often makes so wide a gap too narrow, by a few tenths of an eV or, in the widest, by over 2 eV, so levels may lie further from one edge or both than is given, and one just inside the true gap may be missed. The edges' error also passes into the formation energies of charged states, and of those with a shallow or localised carrier.", "The remaining notes are on the crystal's structure and ground state.", "r²SCAN puts Cu's and Ag's filled d levels too high, so such a compound's gap is typically 0.8 to 1.5 eV too narrow, and can close."], "caution": "Some of these results are doubtful; see the notes after them.", "structure": {"cell": {"a": 6.734, "b": 5.08, "c": 13.001}, "sites": [["Ag", "4c", 0.1399, 0.25, 0.2486], ["Ag", "4c", 0.2599, 0.25, 0.9733], ["N", "4c", 0.1456, 0.25, 0.6489], ["Br", "4c", 0.3885, 0.25, 0.4105], ["O", "4c", 0.2882, 0.25, 0.7102], ["O", "8d", 0.0719, 0.0363, 0.6178]], "relaxed_in": "r²SCAN", "starting_structure": "a measured one from the Crystallography Open Database"}, "values": {"host_band_gap_eV": 3.12, "stable_charges": [0], "further_charges_may_be_stable": true, "transition_levels": [], "formation_energy_with_fermi_level_at_valence_band_top_eV": {"0": 7.19}, "formation_energy_with_fermi_level_in_mid_gap_eV": 7.19, "growth_for_these_energies": {"chemical_potentials_from_elements_at_0_K_eV": {"S": -6.09, "O": -0.18}, "in_equilibrium_with": ["solid AgO from the Materials Project", "solid Ag₂O from the Materials Project", "solid Ag₃SO₄ from our own calculations"]}}, "ground_state": {"method": "r²SCAN", "program": "our DFT code", "energy_above_hull_meV_per_atom": 0, "magnetic_order": "none"}, "notes_on_the_results": {"notes": ["By its imaginary polar vibration the perfect crystal would distort at 0 K, and these numbers are for the undistorted form.", "Aligned by the mean electrostatic potential, HSE06's valence-band top lies 0.68 eV below r²SCAN's, and its conduction-band bottom 0.43 eV above r²SCAN's, whose gap is 2.01 eV with the supercell's settings. Unless it is said below, a deep level stays put while those edges move, so its depth changes by that edge's shift.", "At a charge of 0, it has 1 N at 1.70 Å, where O had 1 N at 1.26 Å, and lies 0.4 Å off the site. At a charge of −2, it has 4 Ag at 2.35 to 2.58 Å, where O had 1 N at 1.26 Å and 1 Ag at 2.63 Å (of which 1 N is now 2.88 Å away), and lies 0.5 Å off the site, and one N atom has moved 1.4 Å away from the defect's site. At a charge of +1 the defect has the localised hole. 44% of its orbital is on one Ag, with 11% on one S and 17% in all on two Br nearby. The Ag's bond to S, of 2.63 Å, shortens by 0.13 Å, and its 2 bonds to Br, of 2.71 to 2.77 Å, shorten by between 0.07 and 0.17 Å. Farther out, one O at 2.88 Å moves most, by 0.48 Å inwards.", "By these energies the crystal can't form from Br₂, N₂ and O₂ at 1000 K and 1 bar (−1.08 eV for Br, −1.03 eV for N and −1.10 eV for O), so the growth that needs the least of those gases is taken, whether or not it is the best.", "The following capture's numbers are only for information, and aren't settled, since the energy of one of its two charges isn't. At a charge of −2 the defect can capture a hole from the valence-band top, which frees 2.37 eV. The atoms then move, by 20.2 amu^½ Å in mass-weighted distance, and give 0.88 eV to phonons, so the emission peaks at 1.49 eV. Of that relaxation, 0.23 eV is the correction for the cell's size, mostly for the ions' polarisation beyond it. The motion and its forces are only those within the cell. By the forces that set off that motion, the phonons' mean energy is 23 meV, and so the Huang–Rhys factor is 39. That makes the band 0.33 eV wide at half its height in the cold, and 0.52 eV at 300 K. The two states' parabolas cross 0.63 eV up, which is the classical barrier to capture without light. Any error in HSE06's gap passes into these energies. This capture is at the level (−1/−2), 2.37 eV above the valence-band top and 0.75 eV below the conduction-band bottom. That isn't among the levels above, since the state at a charge of −1 misses being stable by 0.01 eV where it comes nearest. In that state, with one unpaired electron and 67% of the atoms' spin on one N and one O, it has 1 N at 1.76 Å, where O had 1 N at 1.26 Å, and lies 0.4 Å off the site.", "At a charge of −2, but for the move of the conduction-band bottom to HSE06's, electrons are bound hardly more deeply than in the perfect crystal, if at all, and may lie on the host. So that charge isn't counted. A hole traps itself beside it by 0.45 eV, and in the perfect crystal by 0.49 eV, so the defect hardly binds it, and the energy and levels at a charge of +1 aren't counted. Whether a charge more negative than 0 is stable isn't known, since that turns on an energy that this method can't give.", "These numbers aren't settled, and are only for information. With the Fermi level at the valence-band top, the formation energy came out at 6.73 eV at a charge of +1, 9.58 eV at −1 and 11.95 eV at −2. A localised carrier's energy is from an orbital of the distorted cell without it, and moves with its band edge from r²SCAN to HSE06. Counted from the valence-band top, the runs put the level (+1/0) at 0.45 eV and the level (0/−2) at 2.38 eV.", "The supercell's shape and volume were held, and the strain around this S reaches its images, so the formation energies may be too high or too low."], "on_the_method": {"known_error": "This sort of defect wasn't checked systematically, but donors' levels deeper than 0.1 eV were 0.4 eV from measured ones on average, and anion vacancies' 0.6 eV; formation energies were 0.5 eV off for Schottky and Frenkel pairs, nearly all in halides, and a like calculation of neutral oxygen vacancies was 0.8 eV off."}}, "run_times": {"this_property": ["Our DFT code, r²SCAN single point (28 atoms, 24 k-points): 21 s on 4 vCPUs (AMD EPYC).", "Our DFT code, r²SCAN single point (28 atoms, 80 k-points): 11 s on 16 vCPUs (AMD EPYC).", "Our DFT code, HSE06 single point with band energies (28 atoms, 30 k-points, bands at 3 k-points): 4.2 min on 16 vCPUs (AMD EPYC).", "Our DFT code, r²SCAN single point with band energies (28 atoms, 64 k-points, bands at 4 k-points): 11 s on 16 vCPUs (AMD EPYC).", "Our DFT code, r²SCAN DFPT Γ-point phonons, permittivity and Born charges with their ground state (28 atoms, 32 k-points, further k-points of its own for the field's response): 2.0 min on 16 vCPUs (AMD EPYC).", "pydefect, finite-size charge corrections, 19 runs: 2 to 9 s each on 4 vCPUs (AMD EPYC), summing to 64 s.", "Its runs, timed or not, include those on the perfect crystal, and any on an element, but not those behind its hull of competing phases."]}}